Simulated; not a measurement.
{"formula": "Hg3(BO3)2", "space_group": "R-3c", "property": "orbital make-up of the electronic states", "method": {"name": "r²SCAN+rVV10, with Löwdin's projections of the states", "program": "our DFT code", "known_error": "In our tests on 61 crystals, our DFT code and VASP agreed within 0.05 eV on a centre and 1 point on a share nine times in ten, but another choice of orbitals often changes a share by 10 to 60% of itself, and typically moves a centre by 0.1 eV, or by 0.3 for an early metal's d and 0.7 for a metal's p."}, "notes": ["Our DFT code projects the states on free atoms' orbitals, made orthogonal by Löwdin's method, and our own script averages over energy, so counts and shares are approximate.", "A shell's centre is the mean energy of the middle 80% of its filled states, over all its element's atoms, and its marks are the means around their 10% and 90% points. Its count includes its share of the bonds, so a formally empty shell has one too.", "What a shell has below the lowest energy that is counted, as in the 2s bands of N, O and F, is left out, so its count can be short.", "Energies are from the valence-band top, and states are counted down to −12 eV, or −17 for Hg 5d. A shell may have gaps between its marks, so its centre is a mean and needn't be a level. Weight in a distant band can pull a mark far out, and the centre too.", "The shares of the highest filled and the lowest empty state are means over any states that are degenerate with them. Those within 0.3 eV can differ, since a flatter band nearby can outweigh that state.", "These states are calculated without spin–orbit coupling, which would split Hg 5d.", "The remaining notes are on the crystal's structure and ground state.", "The gap in r²SCAN+rVV10 is typically 20 to 30% too narrow, by our tests."], "caution": "Some of these results are doubtful; see the notes after them.", "structure": {"cell": {"a": 8.983, "c": 12.519}, "sites": [["Hg", "18e", 0.358, 0, 0.25], ["B", "12c", 0, 0, 0.1149], ["O", "36f", 0.0768, 0.1761, 0.3855]], "relaxed_in": "r²SCAN+rVV10", "starting_structure": "a measured one from the Crystallography Open Database"}, "values": {"filled_shells": {"Hg 5d": {"electrons_per_atom": 9.8, "centre_eV": -4.83, "lower_mark_eV": -6.5, "upper_mark_eV": -2.7}, "B 2p": {"electrons_per_atom": 1.0, "centre_eV": -4.12, "lower_mark_eV": -6.8, "upper_mark_eV": -2.0}, "O 2p": {"electrons_per_atom": 5.0, "centre_eV": -2.75, "lower_mark_eV": -6.6, "upper_mark_eV": -0.4}}, "shares_within_0.3_eV_of_the_valence_band_top_percent": {"O 2p": 77, "Hg 5d": 12, "the rest": 11}, "shares_within_0.3_eV_of_the_conduction_band_bottom_percent": {"O 2p": 34, "Hg 5d": 16, "B 2p": 1, "the rest": 49}, "shares_of_the_highest_filled_state_percent": {"O 2p": 71, "Hg 5d": 8, "B 2p": 1, "the rest": 20}, "shares_of_the_lowest_empty_state_percent": {"O 2p": 38, "Hg 5d": 19, "B 2p": 1, "the rest": 42}}, "ground_state": {"method": "r²SCAN+rVV10", "program": "our DFT code", "energy_above_hull_meV_per_atom": 0, "magnetic_order": "none"}, "notes_on_the_results": {"notes": ["The rest of the states lies in shells that aren't named, such as most elements' outer s, or in no orbital, as between the atoms. At the conduction-band bottom it is so large that the named shells are a poor description. Most metals' empty p shells aren't projected on, so their neighbours' counts and shares take in part of that weight.", "The remaining notes are on the crystal's structure and ground state.", "Learned potentials relaxed some other structures of this formula and put them higher, and DFT didn't calculate them, so one may still be lower."]}, "run_times": {"this_property": ["Our DFT code, r²SCAN+rVV10 single point with density of states (22 atoms, 4×4×4 k-mesh, 9×9×9 k-mesh for the density of states): 25 s on 16 vCPUs (AMD EPYC)."]}}